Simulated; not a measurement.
{"formula": "CeIr2B2C", "space_group": "I4/mmm", "property": "Bader charges", "method": {"name": "r²SCAN, with Bader's analysis of the density", "program": "our DFT code", "known_error": "In our tests on over 100 crystals, our DFT code's and VASP's mean charges of an element differed by 0.01 e in the median, and by about 0.3 e at most, in perchlorates, where our DFT code's match a calculation with all the electrons."}, "notes": ["A Bader charge is not an oxidation state: in a salt it's usually smaller, and in an alloy it also counts how the atoms share the space.", "Our own script averages the atoms' charges, and gives any maximum of the density on a bond between two like atoms of a non-metal or metalloid to those atoms.", "Electrons between the atoms, as in an electride, count as an atom's unless the density has a maximum there.", "The values leave out spin–orbit coupling.", "The remaining notes are on the crystal's structure and ground state.", "r²SCAN leaves the 4f electron of trivalent Ce at the Fermi level, which can make an insulator a metal. A partly filled 4f shell has several states in r²SCAN, and a calculation can end in one that is up to 0.1 eV per atom above the lowest."], "caution": "The crystal's structure or ground state is in some doubt; see the notes after the results.", "structure": {"cell": {"a": 3.843, "c": 10.332}, "sites": [["Ce", "2a", 0, 0, 0], ["Ir", "4d", 0, 0.5, 0.25], ["B", "4e", 0, 0, 0.3532], ["C", "2b", 0, 0, 0.5]], "relaxed_in": "r²SCAN", "starting_structure": "a measured one from the Crystallography Open Database"}, "values": {"mean_charges_e": {"Ce": 1.77, "Ir": -0.62, "B": 0.85, "C": -2.23}, "mean_basin_volumes_Å3": {"Ce": 17.6, "Ir": 17.5, "B": 4.9, "C": 13.9}}, "ground_state": {"method": "r²SCAN", "program": "our DFT code", "energy_above_hull_meV_per_atom": 4, "magnetic_order": "antiferromagnetic"}, "notes_on_the_results": {"notes": ["The remaining notes are on the crystal's structure and ground state.", "DFT often gives a metal weak moments that the real one lacks, so this one's may not be real."]}, "run_times": {"this_property": ["Our DFT code, r²SCAN single point with Bader charges (12 atoms, 600 k-points, spin-polarised): 57 s on 16 vCPUs (AMD EPYC)."]}}